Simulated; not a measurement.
{"formula": "Hf2Zr4Al3N3", "space_group": "C2/c", "property": "orbital make-up of the electronic states", "method": {"name": "r²SCAN, with Löwdin's projections of the states", "program": "our DFT code", "known_error": "In our tests on 61 crystals, our DFT code and VASP agreed within 0.05 eV on a centre and 1 point on a share nine times in ten, but another choice of orbitals often changes a share by 10 to 60% of itself, and typically moves a centre by 0.1 eV, or by 0.3 for an early metal's d and 0.7 for a metal's p."}, "notes": ["Our DFT code projects the states on free atoms' orbitals, made orthogonal by Löwdin's method, and our own script averages over energy, so counts and shares are approximate.", "A shell's centre is the mean energy of the middle 80% of its filled states, over all its element's atoms, and its marks are the means around their 10% and 90% points. Its count includes its share of the bonds, so a formally empty shell has one too.", "What a shell has below the lowest energy that is counted, as in the 2s bands of N, O and F, is left out, so its count can be short.", "Energies are from the Fermi level, and states are counted down to −12 eV. A shell may have gaps between its marks, so its centre is a mean and needn't be a level. Weight in a distant band can pull a mark far out, and the centre too.", "Densities of states are of both spins, and are converged to about 5%, except beside narrow peaks and in dips. Those at the Fermi level are averaged over about 0.1 eV, so beside a steep edge they take in its tail.", "The rest of the states lies in shells that aren't named, such as most elements' outer s, or in no orbital, as between the atoms. Most metals' empty p shells aren't projected on, so their neighbours' counts and shares take in part of that weight.", "These states are calculated without spin–orbit coupling, which would split Hf 5d."], "structure": {"cell": {"a": 9.67, "b": 5.584, "c": 14.701, "beta": 102.68}, "sites": [["Hf", "8f", 0.0554, 0.0842, 0.9135], ["Zr", "8f", 0.1136, 0.4184, 0.0906], ["Zr", "8f", 0.2189, 0.4158, 0.4094], ["Al", "4e", 0, 0.5984, 0.25], ["Al", "8f", 0.1591, 0.0759, 0.2496], ["N", "4c", 0.25, 0.25, 0], ["N", "8f", 0.0818, 0.2455, 0.5]], "relaxed_in": "r²SCAN", "starting_structure": "a calculated one from the Open Quantum Materials Database"}, "values": {"filled_shells": {"Hf 5d": {"electrons_per_atom": 2.7, "centre_eV": -2.93, "lower_mark_eV": -6.1, "upper_mark_eV": -0.6}, "Zr 4d": {"electrons_per_atom": 2.8, "centre_eV": -2.68, "lower_mark_eV": -6.0, "upper_mark_eV": -0.5}, "Al 3p": {"electrons_per_atom": 2.2, "centre_eV": -2.54, "lower_mark_eV": -6.1, "upper_mark_eV": -1.0}, "N 2p": {"electrons_per_atom": 4.0, "centre_eV": -5.42, "lower_mark_eV": -6.5, "upper_mark_eV": -4.2}}, "states_at_the_fermi_level_per_eV_per_atom": 0.35, "mean_states_per_eV_per_atom_in_ranges_from_the_fermi_level": {"−1.5 to 0 eV": 0.47, "−0.3 to 0 eV": 0.33, "0 to 0.3 eV": 0.36, "0 to 1.5 eV": 0.41}, "shares_at_the_fermi_level_percent": {"Zr 4d": 54, "Hf 5d": 23, "Al 3p": 13, "N 2p": 4, "the rest": 6}, "states_at_the_fermi_level_per_eV_per_atom_of_its_element": {"Hf 5d": 0.49, "Zr 4d": 0.58, "Al 3p": 0.18, "N 2p": 0.054}}, "ground_state": {"method": "r²SCAN", "program": "our DFT code", "energy_above_hull_meV_per_atom": 64, "magnetic_order": "none"}, "notes_on_the_results": {"notes": ["Within 1.5 eV of the Fermi level the density of states, per eV and atom and averaged over about 0.1 eV, is highest (0.90) at −1.40 eV. It stays above half of that from −2.53 to −0.93 eV, which reaches beyond those 1.5 eV. Within 1.5 eV of the Fermi level it is lowest (0.29) at +0.70 eV."]}, "run_times": {"this_property": ["Our DFT code, r²SCAN single point with density of states (24 atoms, 8×8×8 k-mesh, 14×14×14 k-mesh for the density of states): 11 min on 16 vCPUs (Intel Xeon)."]}}